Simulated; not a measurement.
{"formula": "Ag3RuO4", "space_group": "P-1", "property": "Mössbauer parameters", "of": {"nucleus": "99Ru"}, "method": {"name": "r²SCAN", "program": "dft", "known_error": "In our tests its isomer shifts missed 11 measured ones by 0.06 mm/s on average, of a range of 1.9."}, "notes": ["The parameters are for atoms at rest. Velocities are for the γ ray of 89.4 keV. The coupling is eQVzz, for the excited level's tabulated quadrupole moment Q of +231 mb (Stone, IAEA, INDC(NDS)-0833, 2021). A site's number counts its element's sites in the structure's order.", "The hyperfine field rests on the calculated magnetic order, leaves out its orbital and dipolar parts, which can be as large, and isn't given as a value. In our tests on two oxides, with parallel spins, it was 0.9 and 2.9 times the measured one.", "The isomer shift is against Ru metal, from the density at the nucleus by a straight line that is fitted to the measured shifts of 11 sites. Four of those are complex ions, which we calculated in salts of our own choice. We haven't compared this nucleus's calculated couplings with measured ones.", "The gradients are those of the magnetic state, whose order, uneven filling of the orbitals or slight distortion can give a site a gradient or an asymmetry that the structure's symmetry forbids.", "The gradient at Ru depends on how its open d shell is filled, which spin–orbit coupling, left out here, can change. In our tests on four salts of Fe with nearly degenerate d orbitals, the splittings were mostly 1.6 to 3 times too large.", "Where the asymmetry is near 1, the signs and Vzz's axis say little.", "The remaining notes are on the crystal's structure and ground state.", "r²SCAN can choose the wrong magnetic order, or give one to a crystal that really has none."], "caution": "The crystal's structure or ground state is in some doubt; see the notes after the results.", "structure": {"cell": {"a": 8.975, "b": 9.061, "c": 12.087, "alpha": 103.61, "beta": 108.19, "gamma": 104.89}, "sites": [["Ag", "1a", 0, 0, 0], ["Ag", "1e", 0.5, 0.5, 0], ["Ag", "1f", 0.5, 0, 0.5], ["Ag", "1g", 0, 0.5, 0.5], ["Ag", "2i", 0.0414, 0.0493, 0.7388], ["Ag", "2i", 0.0923, 0.2975, 0.2342], ["Ag", "2i", 0.1349, 0.3696, 0.0085], ["Ag", "2i", 0.1359, 0.882, 0.5109], ["Ag", "2i", 0.1501, 0.3992, 0.7527], ["Ag", "2i", 0.1875, 0.691, 0.2406], ["Ag", "2i", 0.2818, 0.7973, 0.7211], ["Ag", "2i", 0.2853, 0.0212, 0.2517], ["Ag", "2i", 0.4282, 0.4358, 0.22], ["Ag", "2i", 0.4379, 0.1452, 0.7349], ["Ru", "2i", 0.253, 0.2815, 0.5175], ["Ru", "2i", 0.2645, 0.7357, 0.9846], ["Ru", "2i", 0.3742, 0.0981, 0.9993], ["Ru", "2i", 0.3981, 0.6213, 0.4996], ["O", "2i", 0.0332, 0.2726, 0.4241], ["O", "2i", 0.08, 0.5655, 0.8577], ["O", "2i", 0.14, 0.7809, 0.0826], ["O", "2i", 0.1903, 0.6006, 0.3915], ["O", "2i", 0.2008, 0.8825, 0.8923], ["O", "2i", 0.2029, 0.0607, 0.4209], ["O", "2i", 0.2098, 0.225, 0.6461], ["O", "2i", 0.2693, 0.1533, 0.1068], ["O", "2i", 0.2792, 0.1943, 0.8921], ["O", "2i", 0.319, 0.5244, 0.6069], ["O", "2i", 0.3522, 0.612, 0.0793], ["O", "2i", 0.3581, 0.3785, 0.409], ["O", "2i", 0.4196, 0.719, 0.8953], ["O", "2i", 0.4448, 0.8331, 0.6018], ["O", "2i", 0.4707, 0.9484, 0.0912], ["O", "2i", 0.4938, 0.3153, 0.6096]], "relaxed_in": "r²SCAN", "starting_structure": "a calculated one from the Materials Project"}, "values": {"sites": {"Ru1": {"isomer_shift_mm_per_s": 0.0, "quadrupole_coupling_mm_per_s": -0.25, "Vzz_1e21_V_per_m2": -3.16, "asymmetry": 0.5, "Vzz_axis": "towards a neighbouring O", "contact_hyperfine_field_T": null}, "Ru2": {"isomer_shift_mm_per_s": 0.0, "quadrupole_coupling_mm_per_s": 0.18, "Vzz_1e21_V_per_m2": 2.38, "asymmetry": 0.66, "Vzz_axis": "at 35° to its shortest bond (to O)", "contact_hyperfine_field_T": null}, "Ru3": {"isomer_shift_mm_per_s": 0.0, "quadrupole_coupling_mm_per_s": -0.23, "Vzz_1e21_V_per_m2": -3.01, "asymmetry": 0.34, "Vzz_axis": "towards a neighbouring O", "contact_hyperfine_field_T": null}, "Ru4": {"isomer_shift_mm_per_s": -0.01, "quadrupole_coupling_mm_per_s": 0.28, "Vzz_1e21_V_per_m2": 3.63, "asymmetry": 0.93, "Vzz_axis": "towards a neighbouring O", "contact_hyperfine_field_T": null}}, "mean_isomer_shift_mm_per_s": 0.0}, "ground_state": {"method": "r²SCAN", "program": "dft", "energy_above_hull_meV_per_atom": 23, "magnetic_order": "antiferromagnetic"}, "notes_on_the_results": {"notes": ["At Ru1 the calculation gives a contact hyperfine field of size 44.3 T.", "At Ru2 the calculation gives a contact hyperfine field of size 46.1 T.", "At Ru3 the calculation gives a contact hyperfine field of size 45.0 T.", "At Ru4 the calculation gives a contact hyperfine field of size 43.8 T.", "By Löwdin's projections, Ru1's d orbitals hold 6.01 electrons, and dxy + dx²−y² − (dxz + dyz)/2 − dz² is −0.01, with z along the axis of Vzz; Ru3's d orbitals hold 6.03 electrons, and dxy + dx²−y² − (dxz + dyz)/2 − dz² is +0.02, with z along the axis of Vzz; Ru4's d orbitals hold 6.03 electrons, and dxy + dx²−y² − (dxz + dyz)/2 − dz² is +0.05, with z along the axis of Vzz. These counts move charge from anions to cations, so they compare only between sites with like neighbours, and to about 0.03 electron. A positive imbalance makes Vzz more positive, but uneven p orbitals, which aren't counted, often outweigh it.", "The remaining notes are on the crystal's structure and ground state.", "The crystal's relaxation began in space group C2/c with 64 atoms in the primitive cell, and didn't keep that symmetry.", "Another structure of this formula, a measured one (COD 2014613) in space group P4_122, lies 7 meV per atom below the crystal.", "Without a U, the gap in r²SCAN of a compound with moments on an open d shell can be several times too narrow.", "The ground state leaves out spin–orbit coupling, which is strong on Ru, and can change or remove the moments, and with them the order and any gap."]}, "run_times": {"this_property": ["r²SCAN single point with electric field gradients (128 atoms, 64 k-points, spin-polarised): 13 min on 32 vCPUs (AMD EPYC).", "r²SCAN single point (128 atoms, 64 k-points, spin-polarised): 42 min on 32 vCPUs (Intel Xeon).", "Together these used 29 vCPU-hours."]}}